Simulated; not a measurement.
{"formula": "NiF2", "space_group": "P4_2/mnm", "property": "lattice thermal conductivity", "of": {"temperature_K": 300}, "method": {"name": "the phonons' Boltzmann equation with three-phonon, four-phonon and isotope scattering but none by spins, and wave-like tunnelling between branches, on forces from r²SCAN+U", "program": "The DFT code, phono3py 4.13 and FourPhonon 1.3, with our own scripts for the force constants", "known_error": "In our test of r²SCAN near 300 K on 44 crystals that are bonded in three dimensions, it lay typically 13% above single crystals' measured values and 50% above polycrystals', and one in ten was off by a factor of 2. None of those was a metal or a magnet, or held hydrogen."}, "notes": ["The conductivity is a mean over directions, for the perfect lattice as it is at 0 K, whether or not that survives to this temperature.", "The force constants were fitted to the forces in 108 randomly displaced supercells, with Born charges found by perturbation theory with PBEsol+U, on the crystal as relaxed in that, with a U of 6.2 eV on Ni.", "The forces are those of the antiferromagnetic state that was calculated, at 0 K. Heat that the spins carry is left out, and so is their scattering of phonons. That scattering would lower the lattice's part, above all where the spins are disordered. In our test at 300 K, MnF₂, MnO and MnTe, and NiO and Fe₂O₃ with a U, came out at 0.7 to 1.4 times their measured conductivities, but Cr₂O₃ at 3.4 times.", "The strongest bonds set the cubic forces' share, which says little of a loosely held atom.", "The carriers' medians are weighted by the heat that each mode carries, and that of the free path needn't be the product of the other two. These medians follow whichever modes still carry the heat, so more scattering can raise them.", "Branches are counted from the lowest at each wavevector.", "The phonons' mesh has 2,057 wavevectors, and a listed mode's share of the heat is that of all its equivalent wavevectors together. The modes nearest Γ also stand for the longer waves that the mesh misses, so their shares, and those of the lowest frequencies, depend on the mesh.", "Tunnelling between branches is in the conductivity, and is left out of the shares of the heat and of the medians.", "The grains' walls are taken to scatter every phonon. The values by axis within one grain have the bulk crystal's tunnelling.", "The heat capacity and the diffusivity too are the vibrations' alone.", "Wavevectors q are in the reciprocal axes of the conventional cell.", "The remaining notes are on the crystal's structure and ground state.", "In our tests on five chlorides and bromides, the gap in r²SCAN with a U was up to 1.5 eV too narrow. We have tested no fluoride, whose gap may be several eV too narrow.", "r²SCAN+U can choose the wrong magnetic order, or give one to a crystal that really has none."], "values": {"conductivity_W_per_m_K": 19, "conductivity_by_axis_W_per_m_K": {"a": 15, "b": 15, "c": 26}, "isotopically_pure_conductivity_W_per_m_K": 19, "conductivity_in_100_nm_grains_W_per_m_K": 13, "conductivity_by_axis_within_one_100_nm_grain_W_per_m_K": {"a": 10, "b": 10, "c": 18}, "frequency_below_which_heat_is_carried_in_100_nm_grains_cm-1": {"50%": 126, "90%": 237}, "percent_of_heat_by_the_lowest_three_branches_in_100_nm_grains": 55, "lattice_thermal_diffusivity_mm2_per_s": 6.0, "isochoric_heat_capacity_MJ_per_m3_K": 3.11, "heat_carriers": {"median_free_path_nm": 24, "median_speed_km_per_s": 3.0, "median_lifetime_ps": 7.2, "percent_of_heat_capacity_that_carries_half_the_heat": 4.0}, "frequency_below_which_heat_is_carried_cm-1": {"50%": 106, "90%": 219}, "percent_of_heat_by_frequency_cm-1": {"0 to 50": 23, "50 to 100": 24, "100 to 150": 25, "150 to 200": 14, "200 to 250": 8, "250 to 300": 4, "over 300": 3}, "percent_of_heat_by_branch": {"1": 32, "2": 21, "3": 11, "4": 13, "5": 6, "6": 4, "7 to 18": 13}, "modes_that_carry_the_most_heat": [{"branch": 1, "at": "q = (1/11, 0, 1/17)", "equivalent_wavevectors": 8, "frequency_cm-1": 27, "speed_km_per_s": 3.0, "lifetime_ps": 120, "percent_of_heat": 2.3}, {"branch": 1, "at": "q = (1/11, 0, 0)", "equivalent_wavevectors": 4, "frequency_cm-1": 20, "speed_km_per_s": 3.1, "lifetime_ps": 200, "percent_of_heat": 2.3}, {"branch": 3, "at": "q = (0, 0, 1/17)", "equivalent_wavevectors": 2, "frequency_cm-1": 43, "speed_km_per_s": 6.7, "lifetime_ps": 77, "percent_of_heat": 2.0}, {"branch": 2, "at": "q = (1/11, 1/11, 1/17)", "equivalent_wavevectors": 8, "frequency_cm-1": 41, "speed_km_per_s": 3.7, "lifetime_ps": 58, "percent_of_heat": 1.4}, {"branch": 3, "at": "q = (1/11, 0, 1/17)", "equivalent_wavevectors": 8, "frequency_cm-1": 56, "speed_km_per_s": 6.2, "lifetime_ps": 17, "percent_of_heat": 1.4}, {"branch": 2, "at": "q = (1/11, 0, 1/17)", "equivalent_wavevectors": 8, "frequency_cm-1": 35, "speed_km_per_s": 4.1, "lifetime_ps": 40, "percent_of_heat": 1.4}, {"branch": 3, "at": "q = (1/11, 0, 0)", "equivalent_wavevectors": 4, "frequency_cm-1": 36, "speed_km_per_s": 5.4, "lifetime_ps": 37, "percent_of_heat": 1.3}, {"branch": 2, "at": "q = (1/11, 0, 0)", "equivalent_wavevectors": 4, "frequency_cm-1": 30, "speed_km_per_s": 4.6, "lifetime_ps": 51, "percent_of_heat": 1.3}], "heat_capacity_weighted_anharmonic_linewidth_percent_of_frequency": 1.3, "cubic_forces_at_classical_thermal_displacements_percent_of_harmonic": 19, "four_phonon_percent_of_heat_carrying_phonons_scattering": 9, "tunnelling_percent_of_conductivity": 1}, "structure": {"cell": {"a": 4.663, "c": 3.073}, "sites": [["Ni", "2a", 0, 0, 0], ["F", "4f", 0.303, 0.303, 0]], "relaxed_in": "r²SCAN+U (U = 2.4 eV on Ni)", "starting_structure": "a measured one from the Crystallography Open Database"}, "ground_state": {"method": "r²SCAN+U", "program": "dft", "energy_above_hull_meV_per_atom": 0, "magnetic_order": "antiferromagnetic"}, "notes_on_the_results": {"notes": ["The conductivity would be 11% higher without four-phonon scattering, and 3% lower in the relaxation-time approximation.", "Our own correction for the longest sound waves, which phono3py's mesh samples poorly, gives 7% of the conductivity.", "By the fitted force constants, the lowest optical mode at Γ is 60 cm⁻¹, moving the atoms mostly perpendicular to c, with 100% of its kinetic energy on F; and the lowest mode of the waves that double the cell, at M, is 93 cm⁻¹, moving the atoms mostly perpendicular to c, with 75% of its kinetic energy on Ni and 25% on F.", "A separate calculation of its harmonic spectrum, by frozen waves, found no imaginary mode at its own wavevectors."]}, "run_times": {"this_property": ["Drawing of randomly displaced supercells: 1 s on 4 vCPUs (AMD EPYC).", "r²SCAN+U single point, 106 runs (spin-polarised): from 10 s (18 atoms, 18 k-points) to 39 s (30 atoms, 12 k-points) on 4 vCPUs (AMD EPYC), summing to 40 min.", "r²SCAN+U single point, 6 runs (30 atoms, spin-polarised): from 12 s (18 k-points) to 21 s (3×3×3 k-mesh) on 16 vCPUs (AMD EPYC), summing to 98 s.", "PBEsol+U single point, 2 runs (6 atoms, spin-polarised): 7 s (128 k-points) and 11 s (512 k-points) on 4 vCPUs (AMD EPYC).", "PBEsol+U relaxation (6 atoms, 128 k-points, spin-polarised, 5 steps): 10 s on 4 vCPUs (AMD EPYC).", "PBEsol+U single point with band energies, 2 runs (6 atoms, 512 k-points, spin-polarised): 10 s (bands at 36 k-points) and 14 s (bands at 166 k-points) on 4 vCPUs (AMD EPYC).", "PBEsol+U DFPT permittivity and Born charges with their ground state (6 atoms, 128 k-points, spin-polarised): 58 s on 4 vCPUs (AMD EPYC).", "phono3py and FourPhonon, phonon Boltzmann transport with three-phonon scattering and randomly sampled four-phonon processes, after a fit of force constants to given forces (6 atoms, 2,057 three-phonon q-points): 4.4 min on 16 vCPUs (AMD EPYC).", "Together these used 4.4 vCPU-hours."]}}